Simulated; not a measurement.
{"formula": "Y3Pt5Si", "space_group": "Imma", "property": "relaxed structure and formation energy", "method": {"name": "r²SCAN", "program": "our DFT code", "known_error": "On alloys and other crystals with few anions or none in our tests, it missed measured formation enthalpies by 0.05 eV per atom and volumes by 1.5% on average. Its competing phases and elements may have used any of our builds. Put on one zero, their energies agreed within 0.13 meV per atom in nine of ten, but about one magnetic run in fifty ended in another state."}, "notes": ["A learned potential took the relaxation's first steps, and DFT finished it. No distortion of lower symmetry was looked for, except any that an order of spins or orbitals brings, so the crystal may be unstable against one.", "The values with spin–orbit coupling rest on a further run, with no atom moved. All the others leave it out. In our tests on six compounds, our DFT code and VASP differed by 0.01 eV per atom on average in the coupling's effect on the formation energy.", "The hull is built from a list of measured and predicted phases of these elements, in the same method. Most of those were relaxed by a learned potential and then loosely by DFT, which in a few left the potential's cell as it was.", "In our tests the cohesive energies of 22 transition metals missed by 0.4 eV per atom on average, and a compound carries its elements' errors in proportion.", "The states at the Fermi level are averaged over about 0.1 eV.", "A label such as Y1 counts that element's sites, in the structure's order.", "The formation energy is relative to hcp Y (ferromagnetic in r²SCAN, unlike the real metal; the moments lower that metal by about 40 meV per Y atom), fcc Pt and diamond Si.", "Our list of phases has no other structure of this formula, so none was compared."], "values": {"formation_energy_eV_per_atom": -1.296, "energy_above_hull_meV_per_atom": 0, "cohesive_energy_eV_per_atom": 6.34, "band_gap_eV": 0.0, "states_at_fermi_level_per_eV_per_atom": 0.44, "unenhanced_sommerfeld_coefficient_mJ_per_K2_per_mol_of_atoms": 1.04, "density_g_per_cm3": 12.41, "volume_Å3_per_atom": 18.88, "magnetic_order": "none", "formation_energy_with_spin_orbit_eV_per_atom": -1.263, "band_gap_with_spin_orbit_eV": 0.0, "states_at_fermi_level_with_spin_orbit_per_eV_per_atom": 0.45, "dimensions_of_bonding": 3, "is_polar": false, "nearest_neighbours_Å": {"Pt–Si": 2.42, "Y–Pt": 2.86}, "neighbours": {"Y1": "10 Pt (4 at 2.86, 4 at 3.21 and 2 at 3.43 Å), 1 Si at 2.93 Å and 2 Y at 3.67 Å", "Y2": "10 Pt at 2.96 to 3.15 Å, 1 Si at 3.10 Å and 4 Y (1 at 3.52 and 3 at 3.67 Å)", "Pt1": "2 Si at 2.42 Å (180° apart), 4 Pt at 2.96 Å and 6 Y (4 at 3.11 and 2 at 3.43 Å)", "Pt2": "1 Si at 2.45 Å, 4 Pt (2 at 2.85, 1 at 2.96 and 1 at 2.99 Å) and 6 Y at 2.86 to 3.21 Å", "Si": "6 Pt (2 at 2.42 and 4 at 2.45 Å) and 3 Y (1 at 2.93 and 2 at 3.10 Å)"}, "lowest_mixture_of_other_formulas": [{"formula": "Y3Pt4", "space_group": "R-3", "share_of_atoms": 0.45, "formation_energy_eV_per_atom": -1.296, "structure_is_by_analogy": true}, {"formula": "Y2Pt3Si2", "space_group": "Pbam", "share_of_atoms": 0.286, "formation_energy_eV_per_atom": -1.297, "structure_is_by_analogy": true}, {"formula": "Y2Pt6Si", "space_group": "R-3m", "share_of_atoms": 0.263, "formation_energy_eV_per_atom": -1.175, "structure_is_by_analogy": true}], "energy_above_that_mixture_meV_per_atom": -31}, "structure": {"cell": {"a": 7.284, "b": 12.563, "c": 7.429}, "sites": [["Y", "4e", 0, 0.25, 0.6406], ["Y", "8h", 0, 0.0504, 0.2792], ["Pt", "4c", 0.25, 0.25, 0.25], ["Pt", "16j", 0.2055, 0.107, 0.9371], ["Si", "4e", 0, 0.25, 0.0344]], "relaxed_in": "r²SCAN", "before_relaxation": {"source": "a guess, made by putting other elements into another crystal's structure, and relaxing or resizing it with learned potentials", "space_group": "Imma", "cell": {"a": 7.213, "b": 12.71, "c": 7.418}, "sites": [["Y", "4e", 0, 0.25, 0.6404], ["Y", "8h", 0, 0.0503, 0.2788], ["Pt", "4c", 0.25, 0.25, 0.25], ["Pt", "16j", 0.2071, 0.1068, 0.939], ["Si", "4e", 0, 0.25, 0.0347]]}}, "notes_on_the_results": {"notes": ["The relaxed crystal is itself among the listed phases, one built by analogy with a form of Ce₃Pt₅Si.", "No lower state came from starting with parallel spins."]}, "run_times": {"relaxation_and_ground_state": ["The learned potential PET-MAD, first guess at the structure, which DFT may not use (18 atoms): 10 s on 4 vCPUs (AMD EPYC).", "Our DFT code, r²SCAN single point, 2 runs (18 atoms): 16 s (3×3×3 k-mesh, spin-polarised) and 21 s (5×5×5 k-mesh, light settings) on 4 vCPUs.", "Our DFT code, r²SCAN single point, 3 runs (18 atoms): from 11 s to 15 s (both of those: 5×5×5 k-mesh, spin-polarised, light settings) on 16 vCPUs, summing to 38 s.", "Our DFT code, r²SCAN relaxation, 2 runs (18 atoms): 19 s (245 k-points, 4 steps) and 24 s (5×5×5 k-mesh, 6 steps) on 16 vCPUs.", "Our DFT code, r²SCAN single point with band energies (18 atoms, 128 k-points, bands at 115 k-points): 22 s on 16 vCPUs (AMD EPYC).", "Our DFT code, r²SCAN single point with density of states (18 atoms, 4×4×4 k-mesh, 8×8×8 k-mesh for the density of states): 14 s on 16 vCPUs (Intel Xeon).", "Our DFT code, r²SCAN+SOC single point with density of states (18 atoms, 4×4×4 k-mesh, 8×8×8 k-mesh for the density of states): 63 s on 16 vCPUs (AMD EPYC).", "Together these used 51 vCPU-minutes."]}}